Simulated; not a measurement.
{"formula": "GdAlO3", "space_group": "Pnma", "property": "surface energy and band edges", "of": {"face": "(0 1 0)", "termination": "half a plane of GdO, with O at 1.57 Å beneath it as cut"}, "method": {"name": "r²SCAN on a slab, with HSE06 for the band edges that are marked so", "program": "dft", "known_error": "Magnets with a gap are untested, and on ten faces of other crystals ionisation energies were on average 0.8 eV too low in r²SCAN and 0.4 eV off in HSE06, and up to 1.7 and 1.1 too low."}, "notes": ["The slab was started in the crystal's magnetic order, and no other was tried at the face.", "The band edges are the crystal's own, and leave out the face's states in the gap.", "The moments are sizes, for each element's outermost atoms, however deep those lie. Each is within a sphere whose radius is about 0.4 of its atom's shortest bond, so a change in that bond at the face changes the value by that alone.", "The cut leaves half of one plane on each side, and a face that ends in a whole plane can have very different values.", "The cut breaks 35.9 Gd–O (2.33 to 2.98 Å) and 7.2 Al–O (1.90 Å) bonds per nm², for the two new faces together.", "The slab's atoms weren't shaken in DFT, so any distortion that orders the orbitals at the face may have been missed. In our tests with a U on six faces whose ions have a choice of orbitals, shaking lowered two surface energies, by 12 and 23%.", "The slab is bare and stoichiometric. A learned potential (PET-OMat, with Tb for Gd) chose its cut and starting positions, from which r²SCAN relaxed it, with its middle held. A reconstruction may have been missed.", "The remaining notes are on the crystal's structure and ground state.", "The gap in r²SCAN is typically 20 to 30% too narrow, by our tests.", "r²SCAN can choose the wrong magnetic order, or give one to a crystal that really has none."], "caution": "Some of these results are doubtful; see the notes after them.", "values": {"surface_energy_J_per_m2": 2.28, "ionisation_energy_eV": 4.43, "electron_affinity_eV": -0.39, "ionisation_energy_hse06_eV": 5.04, "electron_affinity_hse06_eV": -1.79, "gap_at_face_eV": 3.21, "filled_surface_states_above_valence_top_eV": 0.41, "empty_surface_states_below_conduction_bottom_eV": 1.21, "tensile_surface_stress_averaged_over_directions_N_per_m": 0.0, "outer_atoms_move_out_from_slab_middle_A": {"Gd": {"least": -0.11, "greatest": 0.51}, "O": {"least": 0.12, "greatest": 0.24}}, "moment_within_spheres_of_topmost_atoms_μB": {"Gd": 6.77}, "their_moment_within_spheres_in_the_crystal_μB": {"Gd": 6.86}}, "structure": {"cell": {"a": 5.307, "b": 7.444, "c": 5.247}, "sites": [["Gd", "4c", 0.0397, 0.25, 0.491], ["Al", "4a", 0, 0, 0], ["O", "4c", 0.4849, 0.25, 0.5742], ["O", "8d", 0.2147, 0.5394, 0.7152]], "relaxed_in": "r²SCAN", "starting_structure": "a measured one from the Crystallography Open Database", "slab": {"atoms": 120, "thickness_A": 22.3, "surface_cell": {"a": 7.46, "b": 7.46, "gamma": 89.3}}}, "ground_state": {"method": "r²SCAN", "program": "dft", "energy_above_hull_meV_per_atom": 0, "magnetic_order": "antiferromagnetic"}, "notes_on_the_results": {"notes": ["Relaxing doubles the face's cell.", "It moves O atoms by up to 2.3 Å, so the values are of a face that has rearranged, and may no longer end as it was cut."]}, "run_times": {"this_property": ["The learned potential PET-OMat, first guess at the structure, which DFT may not use (20 atoms): 8 s on 4 vCPUs (Intel Xeon).", "The learned potential PET-OMat, screening and relaxations of candidate slabs, 5 runs: from 51 s (at most 96 atoms, 1 face) to 5.7 min (at most 96 atoms, 10 faces) on 16 vCPUs, summing to 15 min.", "r²SCAN relaxation in a fixed cell, 6 runs (spin-polarised, cell with vacuum): from 2.5 min (40 atoms, 12 k-points, 7 steps) to 1.7 h (80 atoms, 9 k-points, 26 steps) on 16 vCPUs, summing to 3.3 h.", "r²SCAN single point, 12 runs (spin-polarised): from 54 s (40 atoms, 12 k-points, cell with vacuum) to 3.2 h (60 atoms, 121 k-points, cell with vacuum) on 16 vCPUs, summing to 4.0 h.", "r²SCAN single point, 4 runs (spin-polarised): from 69 s (20 atoms, 60 k-points) to 2.8 min (40 atoms, 6 k-points, cell with vacuum) on 4 vCPUs (Intel Xeon), summing to 6.7 min.", "r²SCAN single point with band energies, 3 runs (spin-polarised, cell with vacuum): from 4.0 min (60 atoms, 12 k-points, bands at 22 k-points) to 61 min (120 atoms, 9 k-points, bands at 20 k-points) on 16 vCPUs, summing to 76 min.", "r²SCAN single point with band energies, 2 runs (20 atoms, bands at 1 k-point, spin-polarised): 49 s (24 k-points) and 58 s (32 k-points) on 4 vCPUs (Intel Xeon).", "HSE06 single point with band energies (20 atoms, 24 k-points, bands at 4 k-points, spin-polarised): 2.6 min on 16 vCPUs (AMD EPYC).", "HSE06 single point, 2 runs (40 atoms, 6 k-points, spin-polarised, cell with vacuum): 12 to 23 min each on 16 vCPUs.", "HSE06 single point (80 atoms, 4 k-points, spin-polarised, cell with vacuum): 79 min on 32 vCPUs (Intel Xeon).", "Together these used 193 vCPU-hours.", "These runs were for 4 cuts of its faces together."]}}